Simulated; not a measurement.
{"molecule": "AsOI", "what": "The cross section and rate for the ionisation of iodooxoarsenic by electrons, with its polarisability, in the gas", "formula": "AsIO", "about": "Each species is calculated as one molecule in vacuum, in its lowest form found. Molecules are chosen to fill series, and some have never been made.", "series": ["The ions of MOI, in the gas", "The ions of As(O)X, in the gas", "The ions of AsOₙI, in the gas", "The ions of AsOIₙ, in the gas"], "method": {"structure": "The lowest form found of the neutral, a singlet, from starts that the learned potential OrbMol-v2 proposed. It was relaxed in ωB97X-D3(BJ), in PySCF.", "cross_section": "The binary-encounter-Bethe (BEB) model of Kim and Rudd (Phys. Rev. A 50, 3954), a formula with no fitted constant, on the binding and kinetic energies of Hartree–Fock orbitals from PySCF 2.15.1. Those are in def2-TZVP. The level with the largest share (66%) of the orbital that ωB97X-D3(BJ)'s ion lacks is moved to ωB97M-V's vertical ionisation energy, as is any that lies above that, and the others keep Hartree–Fock's energies, which are often too deep. The rates depend strongly on those levels, so they're rougher than the peak. It's the total over all the ions that a collision gives, but leaves out excitation followed by autoionisation. Orbitals of like energies are listed together. Atoms beyond Ne have that basis uncontracted, and SBKJC core potentials, after Huo and Kim (Chem. Phys. Lett. 319, 576). Ionisation from those cores is left out.", "on_G₀W₀'s_levels": "The same sum, on ωB97X-D3(BJ)'s orbitals in that basis, with their binding energies from PySCF's G₀W₀ (density-fitted, by analytic continuation), and with no level moved. Each estimates a band of the photoelectron spectrum, without spin–orbit coupling, though beyond about 20 eV a real band often breaks up into satellites. Levels that DFT puts deeper than 40 eV only keep DFT's energies, and are marked so. A level's make-up is Löwdin's, in the free atoms' orbitals.", "dipole_and_polarisability": "ωB97M-V without its VV10 term, in PySCF, with all electrons in x2c-TZVPPall and diffuse functions. The polarisability is the electronic part alone, from the dipole in small static fields."}, "checks_against_measurements": ["On 13 measured peak cross sections of main-group molecules (etchants, CO2 and halides of Si, Ga, Ge and Sn), BEB on Hartree–Fock's levels is off by a mean of 1.54 Å² (20.6%), and it misses the limits that were set beforehand (20% in values, 50% in their differences, and 85% of those with the right sign). Its mean signed error is -9.8%, and its largest is 3.71 Å². Its differences between related molecules are 38% off, and 10 of the 11 that are clearly not zero have the right sign. On those 13, BEB on G₀W₀'s levels is off by 22.7%, and misses the limits too. On 7 more (alcohols, oxides of nitrogen and C2H2), which are too few to judge, the two are off by 12.5% and 20.6%, or 16.1% and 19.5% with a rough value for SiMe4.", "The rates, and the cross sections away from the peak, aren't checked.", "On 240 measured photoelectron bands up to 20 eV, of 50 small closed-shell molecules with no metal (matched in order), G₀W₀ is off by a mean of 0.24 eV (1.6%) and at most 1.0 eV, which passes the limit of 3% that was set beforehand. On 58 measured first bands of closed shells, many with heavy atoms, G₀W₀ is off by a mean of 0.15 eV (1.3%) and at most 0.5 eV, which passes the limit of 3% that was set beforehand. Radicals' aren't checked.", "On 16 measured polarisabilities (of hydrides, halides, three metallocenes and OsO4), ωB97M-V is off by a mean of 0.31 Å³ (3.6%), which passes the limit of 6% that was set beforehand, as do its trends. It had no case like this one, so this counts as unchecked."], "vertical_ionisation_energy_eV": {"ωB97M-V": 9.93, "PBE0-D3(BJ)": 9.88, "r²SCAN-D4": 9.83, "B2GP-PLYP-D3(BJ)": 10.17, "CCSD(T)": 9.97}, "Hartree–Fock_orbitals_[binding_eV,kinetic_eV,electrons]": [[10.5, 16.2, 4], [10.7, 25.3, 2, "moved to the ionisation energy"], [13.6, 41.5, 2], [14.5, 44.1, 2], [15.0, 42.8, 2], [20.4, 28.4, 2], [25.2, 11.6, 2], [35.6, 68.6, 2], [559.9, 794.7, 2]], "BEB_cross_section_Å²": {"10 eV": 0.011, "12 eV": 0.806, "15 eV": 2.28, "20 eV": 4.62, "30 eV": 7.49, "50 eV": 9.46, "70 eV": 9.65, "100 eV": 9.11, "200 eV": 6.94, "500 eV": 3.95, "1000 eV": 2.36}, "its_peak": {"eV": 64, "Å²": 9.68}, "BEB_rate_coefficient_for_Maxwellian_electrons_m³_per_s": {"kT = 2 eV": {"value": 3.8e-16, "with_the_methods'_highest_and_lowest_ionisation_energies": [3.6e-16, 3.9e-16]}, "kT = 3 eV": {"value": 2.9e-15, "with_the_methods'_highest_and_lowest_ionisation_energies": [2.8e-15, 2.9e-15]}, "kT = 5 eV": {"value": 1.7e-14, "with_the_methods'_highest_and_lowest_ionisation_energies": [1.7e-14, 1.7e-14]}, "kT = 10 eV": {"value": 7.8e-14, "with_the_methods'_highest_and_lowest_ionisation_energies": [7.7e-14, 7.9e-14]}}, "on_G₀W₀'s_levels": {"G₀W₀_levels_[binding_eV,kinetic_eV,electrons,make-up]": [[10.1, 20.5, 2, "86% I 5p"], [10.1, 30.1, 2, "47% I 5p, 29% O 2p"], [10.3, 17.9, 2, "88% I 5p"], [12.9, 42.7, 4, "62% O 2p, 28% As 4p"], [13.5, 39.3, 2, "51% O 2p, 21% I 5p"], [18.4, 27.4, 2, "48% As 4s"], [21.9, 12.4, 2, "76% I 5s"], [29.9, 67.2, 2, "71% O 2s"], [523.5, 793.9, 2, "100% O 1s", "DFT's"]], "BEB_cross_section_Å²": {"12 eV": 0.857, "15 eV": 2.52, "20 eV": 5.0, "30 eV": 8.11, "50 eV": 10.2, "70 eV": 10.4, "100 eV": 9.83, "200 eV": 7.48, "500 eV": 4.26, "1000 eV": 2.54}, "its_peak": {"eV": 64, "Å²": 10.5}, "BEB_rate_coefficient_for_Maxwellian_electrons_m³_per_s": {"kT = 2 eV": 4.1e-16, "kT = 3 eV": 3.1e-15, "kT = 5 eV": 1.8e-14, "kT = 10 eV": 8.5e-14}, "agreement": "Its first level, at 10.11 eV, is within 1% of ωB97M-V's vertical ionisation energy without its spin–orbit shift. Its peak is 8% above that on Hartree–Fock's levels, and its rate at kT = 3 eV is 8% above theirs."}, "in_ωB97M-V": {"dipole_moment_D": 2.61, "mean_polarisability_Å³": 10.3}, "atoms_in_ωB97X-D3(BJ)_Å": "As 0.000 0.000 0.000; O 1.227 -1.020 0.143; I -0.409 0.968 2.305", "run_times": ["ωB97X-D3(BJ) relaxations of a neutral species, with its vibrations, and its single points in four functionals and with spin–orbit coupling, and its ions at that structure, its Hartree–Fock orbitals and its dipole in small fields, in PySCF (3 atoms): 238 s on 4 vCPUs (Intel Xeon).", "ωB97X-D3(BJ) single points of a neutral and its cation, with the neutral's Hartree–Fock orbitals and G0W0 levels, in PySCF (3 atoms): 35 s on 4 vCPUs (AMD EPYC)."]}